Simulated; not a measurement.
{"case": "La in place of Ti at the interface of Ti₃SiC₂(0001) on 4H-SiC(0001)", "method": "The results below are calculated by density functional theory, and not measured. Each follows the name of its functional. The learned potential PET-MAD relaxed 22 starting structures. From its lowest and displacements of the best, r²SCAN in our DFT code (PAW, 500 eV, Gaussian smearing of 0.1 eV) relaxed 6 to 0.02 eV/Å on a shifted 4×4 k-mesh, and gave the listed sites' values on 8×8. The slab has a dipole correction. Its two ends are held, at the distance that PET-MAD's relaxation or else the clean cell gave, unless r²SCAN's stress across it was over 0.3 GPa and so reset that. HSE06, also in our DFT code, ran on the whole cell at r²SCAN's structures. Its value is its difference from r²SCAN on 5×5, added to r²SCAN's. Taking that on 4×4 instead moves the energies and shifts that are given by up to 0.01 eV. For 2 of HSE06's sites our DFT code warned that a state with a gap or unpaired electrons might lie lower, which wasn't pursued. Band edges are the bulk crystal's in the same functional, placed in the cell by the potential at its atoms. For the lower density, only each region's lowest site, and any undistorted rival of a distorted one, were relaxed again by r²SCAN in a wider cell, with spin where they had it and values on 3×3. The meshes leave a change of under about 0.03 eV between the densities unresolved. A site has spin only where a moment is given. Nothing has spin–orbit coupling.", "check_against_measurements": "Too few measurements were found to check this method on compounds: r²SCAN missed 5 measured shifts of the barrier, all but one by hydrogen at an unknown density, by 0.06 eV (root mean square), against 0.14 eV for guessing no change. At contacts on Si and Ge the same method failed its checks of both segregation energies and shifts. No measurement tested a segregation or partition energy at a contact on a compound, which site is lowest, the barriers themselves, or any value in HSE06 or at the lower density.", "numerical_checks": "In 24 cases at contacts, r²SCAN single points in VASP came within 0.08 eV of our DFT code's for one segregation energy each and any shift, and a finer k-mesh moved those by up to 0.04 eV. A longer search found no lower site for that energy but for a form of Se in Si that only a dense sheet can take. A slab thinner by a fifth moved four dopants' energies at one contact by up to 0.07 eV from the semiconductor's interior and 0.13 eV from the metal's.", "limits": "This is one ordered interface at 0 K, with one dopant atom in each cell. It has no steps, dislocations, vacancies, clusters or second phases, which can dominate a real sample, and nothing tests whether so much of the dopant would dissolve.", "interface": "Calculated figures here are r²SCAN's, unless another method is named. Ti₃SiC₂ (MAX phase, space group P6_3/mmc, with a = 3.07 and c = 17.68 Å before straining) is laid with its (0001) face on 4H-SiC(0001), and its [1 0 −1 0] direction along the semiconductor's [1 0 −1 0]. The semiconductor has r²SCAN's own lattice, and the contact is strained to fit it, by +0.3% both along that direction and across it. This orientation was picked because it fits a small cell, and needn't be the one in which a real film grows. The 4H-SiC ends in a plane of 4 Si. The next plane has 4 Ti, and the one over it 4 C. The bonds from the semiconductor to the contact, up to 1.2 times the sum of the covalent radii, are 12 Si–Ti of 2.72 Å and 4 C–Ti of 2.70 Å. The contact's interior is taken around its first Si plane, and so has only the Ti sites next to Si. The slab has 23 Å of the semiconductor under 16 Å of the contact. The contact's far face is held on the strained crystal's sites, and is covered by 4 hydrogen atoms, since it turned magnetic when bare. Hydrogen closes every bond of the semiconductor's far face. A thick or doped crystal would screen the semiconductor's polarisation, but this slab doesn't, so an electron's energy falls by 0.024 eV for each Å of depth. The learned potential PET-MAD searched over where the contact begins and how the two lie, and r²SCAN relaxed 3 of its lowest structures. The lowest of those was taken, with chemical potentials in the middle of their range. Short anneals with that potential then found no lower arrangement of the same atoms. The search may have missed a lower structure, and kept only abrupt ones, so any mixing or further reaction of the two crystals is left out. The structure wasn't compared with a measured one.", "definitions": "The segregation energy is that of the cell with La on the lowest site found at the interface, less that with it on the lowest found in one side's interior, both in place of Ti. It is negative where the dopant prefers the interface, which reaches from about 2.6 Å under the boundary to 4.1 Å over it. The boundary is the height at which 4H-SiC, below, meets Ti₃SiC₂. The energies in sites count from that lowest site at the interface. Every cell is neutral and has one dopant, so in an interior too the dopants form a sheet. Its carriers can pass to the other side, 1 to 2 nm away, so that reference isn't a bulk crystal's at a set Fermi level. The shift is the doped cell's barrier for electrons less the clean cell's, from the electrostatic potential at the deep atoms of each side, so that it includes any band bending in the first 1 to 2 nm. The barrier for holes changes by as much the other way. A barrier lies between the Fermi level and a band edge of bulk 4H-SiC, and is negative where the Fermi level is in that band. It wasn't tried in place of C or Si or as an interstitial, where it may lie lower.", "warnings": ["Some of these results are doubtful; see the notes after them."], "dopant_density_in_1e14_per_cm2": 3.05, "segregation_energy_eV": {"from the interior of Ti₃SiC₂": {"r2SCAN": 0.53, "HSE06": 0.46}}, "electron_barrier_shift_eV": {"r2SCAN": 0.52, "HSE06": 0.53}, "lowest_site_at_the_interface": {"relaxed_in": "r2SCAN", "place": "the first atomic layer of Ti₃SiC₂", "sort": "in place of Ti", "height_over_the_boundary_A": 0.6, "neighbours": "4 C at 2.44 to 2.73 Å, 3 Si at 2.88 Å and 9 Ti at 3.11 to 3.32 Å", "replaces_atom": 87}, "barriers_eV": {"r2SCAN": {"clean": {"for electrons": 1.03, "for holes": 1.57}, "doped": {"for electrons": 1.55, "for holes": 1.05}}, "HSE06": {"clean": {"for electrons": 1.17, "for holes": 1.96}, "doped": {"for electrons": 1.7, "for holes": 1.43}}}, "at_a_lower_density_in_r2SCAN": {"dopant_density_in_1e14_per_cm2": 0.76, "segregation_energy_eV": {"from the interior of Ti₃SiC₂": 2.69}, "electron_barrier_shift_eV": 0.14, "neighbours_at_the_interface": "4 C at 2.38 to 2.62 Å, 3 Si at 2.79 Å and 9 Ti at 3.13 to 3.17 Å"}, "sites": [{"relaxed_in": "r2SCAN", "place": "the first atomic layer of Ti₃SiC₂", "sort": "in place of Ti", "height_over_the_boundary_A": 0.6, "neighbours": "4 C at 2.44 to 2.73 Å, 3 Si at 2.88 Å and 9 Ti at 3.11 to 3.32 Å", "replaces_atom": 87, "counts_as_the_interface": true, "energy_eV": {"r2SCAN": 0.0, "HSE06": 0.0}, "electron_barrier_shift_eV": {"r2SCAN": 0.52, "HSE06": 0.53}}, {"relaxed_in": "r2SCAN", "place": "the interior of Ti₃SiC₂", "sort": "in place of Ti", "height_over_the_boundary_A": 9.4, "neighbours": "3 C at 2.46 Å, 3 Si at 2.84 Å and 10 Ti at 3.11 to 3.85 Å", "replaces_atom": 105, "moved_off_that_site_A": 0.4, "counts_as_the_interface": false, "energy_eV": {"r2SCAN": -0.53, "HSE06": -0.46}}], "change_in_an_electrons_potential_energy": {"about": "In r²SCAN, with the dopant on that lowest site: the median over the other atoms in slices of 4 Å, against the deep atoms of 4H-SiC.", "height_over_the_boundary_A": [-24, -22, -18, -14, -10, -6, -2, 2, 6, 10, 13, 17], "eV": [0.0, 0.0, 0.0, 0.0, 0.0, 0.01, 0.0, -0.59, -0.5, -0.51, -0.52, -0.53]}, "structures": {"about": "Cartesian positions in Å, both relaxed in r²SCAN. The doped one has the lowest site at the interface, and began from PET-MAD's relaxed structure. Atoms count from 1.", "cell": [[6.1552, 0.0, 0.0], [-3.0776, 5.3306, 0.0], [0.0, 0.0, 56.535]], "boundary_z": 31.9, "held_atoms": [1, 2, 9, 10, 17, 18, 25, 26, 33, 34, 35, 36, 109, 110, 116, 117, 123, 124, 130, 131, 133, 134, 135, 136], "clean": ["C -0.002 3.566 7.616", "Si 1.537 4.454 8.207", "C 1.536 4.454 10.091", "Si -0.002 0.012 10.726", "C -0.003 0.012 12.617", "Si 1.536 4.454 13.245", "C 1.536 4.454 15.129", "Si -0.003 3.566 15.763", "C 1.537 0.900 7.616", "Si 3.075 1.789 8.207", "C 3.075 1.789 10.091", "Si -1.541 2.677 10.726", "C -1.541 2.677 12.617", "Si 3.075 1.789 13.245", "C 3.075 1.789 15.129", "Si 1.536 0.900 15.763", "C 3.075 3.566 7.616", "Si -1.541 4.454 8.207", "C -1.541 4.454 10.091", "Si 3.075 0.012 10.726", "C 3.075 0.012 12.617", "Si -1.541 4.454 13.245", "C -1.541 4.454 15.129", "Si 3.075 3.565 15.763", "C 4.614 0.900 7.616", "Si -0.002 1.789 8.207", "C -0.002 1.789 10.091", "Si 1.536 2.677 10.726", "C 1.536 2.677 12.617", "Si -0.003 1.789 13.245", "C -0.003 1.789 15.129", "Si 4.614 0.900 15.763", "H -0.002 3.566 6.517", "H 1.537 0.900 6.517", "H 3.075 3.566 6.517", "H 4.614 0.900 6.517", "C -0.003 3.565 17.654", "Si 1.536 4.454 18.282", "C 1.536 4.454 20.166", "Si -0.003 0.011 20.800", "C -0.002 0.011 22.691", "Si 1.537 4.453 23.319", "C 1.537 4.453 25.203", "Si -0.002 3.565 25.838", "C -0.001 3.564 27.730", "Si 1.538 4.453 28.356", "C 1.538 4.452 30.233", "Si 0.000 0.010 30.877", "C 1.536 0.900 17.654", "Si 3.075 1.788 18.282", "C 3.075 1.788 20.166", "Si -1.541 2.677 20.800", "C -1.541 2.676 22.691", "Si 3.075 1.788 23.319", "C 3.076 1.788 25.203", "Si 1.537 0.899 25.838", "C 1.538 0.899 27.730", "Si 3.077 1.787 28.355", "C 3.077 1.787 30.232", "Si -1.539 2.675 30.877", "C 3.075 3.565 17.654", "Si -1.542 4.454 18.281", "C -1.541 4.454 20.166", "Si 3.075 0.011 20.800", "C 3.075 0.011 22.691", "Si -1.541 4.453 23.319", "C -1.541 4.453 25.203", "Si 3.076 3.565 25.838", "C 3.076 3.564 27.730", "Si -1.540 4.453 28.356", "C -1.539 4.452 30.233", "Si 3.077 0.010 30.877", "C 4.614 0.900 17.654", "Si -0.003 1.788 18.282", "C -0.003 1.788 20.166", "Si 1.536 2.677 20.801", "C 1.536 2.676 22.691", "Si -0.002 1.788 23.319", "C -0.002 1.788 25.203", "Si 4.615 0.899 25.838", "C 4.615 0.899 27.730", "Si -0.001 1.787 28.355", "C 0.000 1.787 30.232", "Si 1.538 2.675 30.877", "Ti 0.002 0.009 35.308", "Ti 3.081 3.563 37.697", "Ti -1.539 4.452 32.931", "C -1.536 4.451 36.610", "C 3.080 3.563 34.055", "Ti -1.537 2.675 35.308", "Ti 4.619 0.898 37.697", "Ti 0.000 1.787 32.931", "C 0.003 1.786 36.610", "C 4.619 0.898 34.055", "Ti 3.080 0.009 35.308", "Ti 0.003 3.563 37.697", "Ti 1.539 4.452 32.931", "C 1.542 4.451 36.610", "C 0.002 3.563 34.055", "Ti 1.541 2.675 35.308", "Ti 1.542 0.898 37.697", "Ti 3.078 1.787 32.931", "C 3.080 1.786 36.610", "C 1.541 0.898 34.055", "Ti 3.086 3.561 41.746", "Si 0.005 0.009 39.733", "C -1.529 4.449 42.856", "Ti 0.011 0.006 44.130", "Ti -1.525 4.447 46.520", "Si 0.014 0.005 48.549", "C 3.089 3.560 45.419", "Ti 4.625 0.896 41.746", "Si -1.534 2.674 39.733", "C 0.010 1.784 42.856", "Ti -1.528 2.672 44.130", "Ti 0.014 1.782 46.520", "Si -1.525 2.670 48.549", "C 4.628 0.894 45.419", "Ti 0.008 3.561 41.746", "Si 3.082 0.009 39.733", "C 1.548 4.449 42.856", "Ti 3.088 0.006 44.130", "Ti 1.553 4.447 46.520", "Si 3.092 0.005 48.549", "C 0.011 3.560 45.419", "Ti 1.547 0.896 41.746", "Si 1.544 2.674 39.733", "C 3.087 1.784 42.856", "Ti 1.550 2.672 44.130", "Ti 3.092 1.782 46.520", "Si 1.553 2.670 48.549", "C 1.550 0.894 45.419", "H 0.014 0.005 50.035", "H -1.525 2.670 50.035", "H 3.092 0.005 50.035", "H 1.552 2.670 50.035"], "doped": ["C -0.002 3.566 7.041", "Si 1.537 4.454 7.632", "C 1.538 4.454 9.517", "Si -0.001 0.012 10.151", "C 0.001 0.011 12.042", "Si 1.540 4.454 12.670", "C 1.541 4.453 14.554", "Si 0.002 3.565 15.189", "C 1.537 0.900 7.041", "Si 3.075 1.789 7.632", "C 3.077 1.789 9.517", "Si -1.540 2.677 10.151", "C -1.538 2.677 12.042", "Si 3.078 1.788 12.670", "C 3.080 1.788 14.554", "Si 1.541 0.899 15.189", "C 3.075 3.566 7.041", "Si -1.541 4.454 7.632", "C -1.540 4.454 9.516", "Si 3.077 0.012 10.151", "C 3.078 0.011 12.042", "Si -1.538 4.454 12.670", "C -1.537 4.453 14.554", "Si 3.080 3.565 15.189", "C 4.614 0.900 7.041", "Si -0.002 1.789 7.632", "C -0.001 1.789 9.517", "Si 1.538 2.677 10.151", "C 1.539 2.677 12.042", "Si 0.001 1.788 12.670", "C 0.002 1.788 14.554", "Si 4.619 0.899 15.189", "H -0.002 3.566 5.942", "H 1.537 0.900 5.942", "H 3.075 3.566 5.942", "H 4.614 0.900 5.942", "C 0.003 3.565 17.080", "Si 1.542 4.453 17.707", "C 1.543 4.453 19.592", "Si 0.004 0.011 20.227", "C 0.005 0.011 22.117", "Si 1.545 4.452 22.747", "C 1.545 4.451 24.633", "Si 0.001 3.566 25.265", "C -0.001 3.568 27.156", "Si 1.546 4.443 27.768", "C 1.547 4.432 29.636", "Si -0.068 0.053 30.302", "C 1.542 0.899 17.080", "Si 3.081 1.788 17.707", "C 3.082 1.787 19.592", "Si -1.534 2.675 20.227", "C -1.533 2.675 22.117", "Si 3.083 1.787 22.746", "C 3.083 1.787 24.633", "Si 1.545 0.892 25.265", "C 1.546 0.889 27.156", "Si 3.077 1.791 27.769", "C 3.069 1.795 29.637", "Si -1.530 2.586 30.301", "C 3.081 3.565 17.080", "Si -1.535 4.453 17.707", "C -1.534 4.453 19.592", "Si 3.083 0.011 20.227", "C 3.084 0.011 22.117", "Si -1.533 4.452 22.742", "C -1.532 4.452 24.623", "Si 3.089 3.566 25.265", "C 3.093 3.568 27.156", "Si -1.531 4.452 27.829", "C -1.531 4.451 29.763", "Si 3.162 0.053 30.302", "C 4.620 0.899 17.080", "Si 0.004 1.788 17.707", "C 0.005 1.787 19.592", "Si 1.544 2.676 20.227", "C 1.544 2.676 22.119", "Si 0.006 1.787 22.747", "C 0.007 1.787 24.633", "Si 4.623 0.898 25.266", "C 4.624 0.898 27.160", "Si 0.015 1.791 27.768", "C 0.024 1.795 29.636", "Si 1.547 2.674 30.407", "Ti 0.011 0.006 35.300", "Ti 3.091 3.564 37.696", "La -1.532 4.450 32.492", "C -1.531 4.450 36.576", "C 3.011 3.519 34.066", "Ti -1.531 2.676 35.298", "Ti 4.624 0.896 37.692", "Ti 0.026 1.794 32.922", "C 0.000 1.780 36.608", "C 4.623 0.896 33.986", "Ti 3.083 0.006 35.298", "Ti 0.001 3.565 37.697", "Ti 1.547 4.429 32.922", "C 1.546 4.458 36.608", "C 0.082 3.518 34.066", "Ti 1.546 2.673 35.343", "Ti 1.547 0.890 37.696", "Ti 3.064 1.797 32.922", "C 3.093 1.780 36.606", "C 1.546 0.982 34.066", "Ti 3.089 3.560 41.748", "Si 0.009 0.007 39.729", "C -1.527 4.448 42.857", "Ti 0.013 0.005 44.130", "Ti -1.525 4.447 46.520", "Si 0.014 0.005 48.549", "C 3.090 3.560 45.420", "Ti 4.627 0.895 41.750", "Si -1.531 2.674 39.729", "C 0.011 1.783 42.857", "Ti -1.527 2.672 44.130", "Ti 0.014 1.782 46.520", "Si -1.525 2.670 48.549", "C 4.629 0.894 45.421", "Ti 0.011 3.560 41.747", "Si 3.085 0.008 39.729", "C 1.550 4.449 42.857", "Ti 3.090 0.006 44.130", "Ti 1.553 4.447 46.520", "Si 3.092 0.005 48.549", "C 0.013 3.559 45.421", "Ti 1.550 0.895 41.748", "Si 1.550 2.671 39.728", "C 3.090 1.783 42.858", "Ti 1.551 2.671 44.129", "Ti 3.092 1.782 46.520", "Si 1.553 2.670 48.549", "C 1.551 0.894 45.420", "H 0.014 0.005 50.035", "H -1.525 2.670 50.035", "H 3.092 0.005 50.035", "H 1.552 2.670 50.035"]}, "notes_on_the_results": {"warnings": ["The clean cell has a built-in field, so its band edges are followed to the boundary, and in r²SCAN its barriers change by 0.02 eV for each Å by which that is placed differently.", "In r²SCAN La lies lower inside Ti₃SiC₂ than on any site that was found at the interface.", "In r²SCAN the segregation energy from Ti₃SiC₂ changes by +2.16 eV at the lower density, so the main value isn't a lone dopant's."]}, "run_times": ["r²SCAN relaxation in our DFT code, 9 runs (136 atoms): 79 to 256 s each on 16 vCPUs (AMD EPYC).", "search of the dopant's sites with the learned potential PET-MAD (136 atoms): 180 s on 16 vCPUs (AMD EPYC).", "r²SCAN single point in our DFT code, 9 runs (136 atoms): 79 to 364 s each on 16 vCPUs (AMD EPYC).", "HSE06 single point in our DFT code, 6 runs (136 atoms): 204 to 308 s each on 32 vCPUs (AMD EPYC).", "r²SCAN relaxation in our DFT code, 3 runs (544 atoms): 137 to 906 s each on 32 vCPUs (AMD EPYC).", "r²SCAN single point in our DFT code, 3 runs (544 atoms): 354 to 807 s each on 32 vCPUs (AMD EPYC).", "r²SCAN band edges of a bulk crystal in our DFT code, 2 runs (8 atoms): 7 s each on 16 vCPUs (AMD EPYC).", "HSE06 band edges of a bulk crystal in our DFT code (8 atoms): 13 s on 16 vCPUs (AMD EPYC)."]}